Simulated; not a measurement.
{"material": "Cr(110) on Al₂O₃(01−12) (corundum structure)", "family": "metal films on oxides and halides", "design": {"metal": "Cr(110)", "substrate": "Al2O3(01-12)"}, "interface": "Cr(110) on Al₂O₃(01−12) (corundum structure)", "metal_structure": "bcc", "model": "A clean film on a clean face, at 0 K. It is strained to a common cell with at least six of its atoms to a layer, and never to a smaller one or a multiple of that, even where the two lattices match, so it usually meets the face at many different sites. The work of adhesion is the work to part them, or twice the metal's surface energy if that is less. The contact angle follows from it by the Young–Dupré equation.", "method": "r²SCAN+rVV10 with PAW at 450 eV, in our DFT code. The learned potential PET-MAD searched for the face's reconstruction and the film's placing, and DFT relaxed the lowest that it found, with the ceramic's lower half held and the film's outer layers rigid. There is no dipole correction. Each material's crystal and surface energy, and an insulator's band edges, were calculated once beforehand, and aren't among this design's timed runs.", "check_against_measurements": {"summary": "The work of adhesion was compared with published wetting, mostly read at second hand (Harding 1970, Ogino 1973, Li 1992, Gladkikh 2015, and others). Nearly all is of liquid drops, whose works were divided by 0.78, the median ratio of the liquids' measured tensions to the calculated surface energies. On 46 pairs, changes were 0.73 J/m² off, against 0.84 for predicting none, but changes of substrate alone were no better than predicting none, and Fe, Co and Ni on silica came out about 1 J/m² too low. So the least change is supported only for a change of metal. A single contact angle, fitted to all pairs, does better, at 0.60. Pairs that reacted in the laboratory were left out, though some are allowed here, such as Ti on MgO. The angle was not scored, and the height and the barrier are unchecked. Three pairs that were found later, on Y₂O₃ and BaTiO₃, were missed by 0.4 to 0.6 J/m², and leave those figures nearly as they are. Only 16 of the listed crystals were compared, so the rest are unchecked, as are films of Sb, Bi and compounds.", "properties": {"work of adhesion": {"bar": "missed, with an error in a change of 0.73 J/m² where at most 0.45 was allowed, and 73% of signs right where 80% were needed", "least_change_taken_as_resolved": "0.8 J/m²"}}, "failed": {"a work of adhesion's change between two substrates": "an error in a change of 0.68 J/m², against a bar of 0.45 and 0.60 for predicting no change"}}, "warnings": ["This method makes chromium far too magnetic, with 2.4 to 2.8 μB inside test films and a lattice constant of 2.945 Å in our DFT code, and 2.7 μB and 2.950 Å for the crystal in VASP, against a measured 0.62 μB and 2.884 Å (as quoted by Harris-Lee et al. 2021, arXiv:2103.02532). Held nonmagnetic, in cells of other strains, its surface energy was a quarter higher, and its work to part about 0.1 J/m² higher on three oxides and 1.0 higher on one nitride. So its values needn't be real chromium's.", "The pair was screened for reactions by a potential with no spin, which can miss this metal's."], "work_of_adhesion_J_per_m2": 1.85, "work_to_part_J_per_m2": 1.85, "work_to_part_before_sides_relax_J_per_m2": 2.55, "work_to_part_by_PET_MAD_J_per_m2": 1.78, "given_back_as_sides_relax_J_per_m2": {"film": 0.1, "ceramic": 0.59}, "contact_angle_degrees": 114, "metal_surface_energy_J_per_m2": 3.13, "ceramic_surface_energy_mean_of_both_faces_J_per_m2": 2.17, "first_layer_above_highest_ceramic_atom_angstrom": 1.92, "first_layer_to_nearest_ceramic_atom": {"Cr–O": {"least_angstrom": 2.03, "mean_angstrom": 2.55, "film_atoms": 12, "film_atoms_near_the_least": 6, "near_means_within_angstrom": 0.35}, "Cr–Al": {"least_angstrom": 2.59, "mean_angstrom": 2.78, "film_atoms": 12, "film_atoms_near_the_least": 10, "near_means_within_angstrom": 0.35}}, "in_the_top_angstrom_of_a_cell_of_the_bare_face": "4 O and 2 Al", "area_angstrom2": 73.0, "film_principal_strains": [0.0038, -0.0119], "angle_as_laid_between_film_shortest_in_plane_bond_and_face_shortest_repeat_degrees": 19.8, "k_mesh": [5, 2, 1], "electron_barrier_with_HSE06_edges_eV": 3.76, "ceramic_HSE06_gap_on_its_mesh_eV": 8.16, "barrier_range_over_the_middle_atoms_eV": 0.32, "barrier_definition": "The bulk's HSE06 conduction edge, lined up on the electrostatic potential at the slab's middle atoms, less the slab's r²SCAN+rVV10 Fermi level. The range is the span of those atoms' line-ups. That span is between single sites of a thin, relaxed slab, and isn't the mean's error. In 173 test designs the innermost atoms alone moved the mean by at most about 0.25 eV.", "bulk_HSE06_and_r2SCAN_edges_seconds_on_16_CPUs": 27, "structure_relaxed_by_PET_MAD": {"cell_angstrom": [[0.0, 5.12, 0.0], [-14.256, 0.0, 0.0], [0.0, 0.0, 27.952]], "elements": ["O", "O", "O", "O", "O", "O", "Al", "Al", "Al", "Al", "Al", "Al", "O", "O", "O", "O", "O", "O", "Al", "Al", "Al", "Al", "Al", "Al", "O", "O", "O", "O", "O", "O", "O", "O", "O", "O", "O", "O", "Al", "Al", "Al", "Al", "Al", "Al", "O", "O", "O", "O", "O", "O", "Al", "Al", "Al", "Al", "Al", "Al", "O", "O", "O", "O", "O", "O", "O", "O", "O", "O", "O", "O", "Al", "Al", "Al", "Al", "Al", "Al", "O", "O", "O", "O", "O", "O", "Al", "Al", "Al", "Al", "Al", "Al", "O", "O", "O", "O", "O", "O", "Cr", "Cr", "Cr", "Cr", "Cr", "Cr", "Cr", "Cr", "Cr", "Cr", "Cr", "Cr", "Cr", "Cr", "Cr", "Cr", "Cr", "Cr", "Cr", "Cr", "Cr", "Cr", "Cr", "Cr", "Cr", "Cr", "Cr", "Cr", "Cr", "Cr", "Cr", "Cr", "Cr", "Cr", "Cr", "Cr", "Cr", "Cr", "Cr", "Cr", "Cr", "Cr", "Cr", "Cr", "Cr", "Cr", "Cr", "Cr"], "positions_angstrom": [[-7.894, 4.013, 5.5], [-3.142, 4.013, 5.5], [-12.646, 4.013, 5.5], [-8.739, 1.453, 5.5], [-3.987, 1.453, 5.5], [-13.491, 1.453, 5.5], [-7.263, 0.559, 5.905], [-2.511, 0.559, 5.905], [-12.015, 0.559, 5.905], [-9.37, 3.12, 5.905], [-4.618, 3.12, 5.905], [-14.122, 3.12, 5.905], [-5.682, 4.595, 6.42], [-0.93, 4.595, 6.42], [-10.434, 4.595, 6.42], [-6.199, 2.035, 6.42], [-1.447, 2.035, 6.42], [-10.951, 2.035, 6.42], [-7.113, 3.477, 7.186], [-2.361, 3.477, 7.186], [-11.865, 3.477, 7.186], [-9.52, 0.916, 7.186], [-4.768, 0.916, 7.186], [-0.016, 0.916, 7.186], [-7.862, 0.176, 7.635], [-3.11, 0.176, 7.635], [-12.614, 0.176, 7.635], [-8.772, 2.736, 7.635], [-4.019, 2.736, 7.635], [-13.524, 2.736, 7.635], [-5.49, 1.002, 8.912], [-0.738, 1.002, 8.912], [-10.242, 1.002, 8.912], [-6.391, 3.562, 8.912], [-1.639, 3.562, 8.912], [-11.143, 3.562, 8.912], [-9.502, 2.791, 9.304], [-4.75, 2.791, 9.304], [-14.254, 2.791, 9.304], [-7.13, 0.23, 9.304], [-2.378, 0.23, 9.304], [-11.882, 0.23, 9.304], [-8.048, 1.672, 9.998], [-3.296, 1.672, 9.998], [-12.8, 1.672, 9.998], [-8.584, 4.233, 9.998], [-3.832, 4.233, 9.998], [-13.336, 4.233, 9.998], [-9.503, 0.548, 10.68], [-4.759, 0.557, 10.689], [-14.256, 0.561, 10.699], [-7.122, 3.11, 10.681], [-2.378, 3.12, 10.69], [-11.882, 3.119, 10.693], [-5.479, 2.349, 11.073], [-0.726, 2.35, 11.085], [-10.244, 2.344, 11.072], [-6.397, 4.901, 11.075], [-1.634, 4.917, 11.086], [-11.16, 4.905, 11.069], [-7.838, 3.154, 12.375], [-3.079, 3.212, 12.391], [-12.617, 3.213, 12.436], [-8.79, 0.605, 12.377], [-4.041, 0.643, 12.388], [-13.532, 0.649, 12.444], [-7.152, 4.948, 12.773], [-2.412, 5.016, 12.772], [-11.892, 4.995, 12.766], [-9.47, 2.406, 12.75], [-4.724, 2.443, 12.769], [0.005, 2.432, 12.785], [-5.694, 3.839, 13.532], [-0.918, 3.858, 13.546], [-10.447, 3.856, 13.478], [-6.212, 1.258, 13.529], [-1.422, 1.322, 13.546], [-10.952, 1.288, 13.495], [-7.138, 2.726, 14.2], [-2.382, 2.815, 14.215], [-11.812, 2.778, 14.184], [-9.504, 0.199, 14.187], [-4.767, 0.233, 14.202], [-14.297, 0.207, 14.22], [-7.965, 4.396, 14.457], [-3.142, 4.549, 14.488], [-12.678, 4.522, 14.64], [-8.724, 1.865, 14.475], [-3.973, 1.985, 14.455], [-13.403, 1.946, 14.626], [-15.547, 4.042, 16.541], [-13.064, 5.819, 16.397], [-17.894, 7.314, 16.449], [-22.536, 4.198, 16.427], [-20.251, 5.82, 16.666], [-24.892, 7.5, 16.652], [-15.566, 6.618, 16.615], [-13.117, 3.101, 16.361], [-17.815, 4.848, 16.503], [-22.619, 6.715, 16.467], [-20.151, 3.272, 16.608], [-24.942, 4.803, 16.621], [-16.642, 5.784, 18.418], [-14.272, 7.465, 18.384], [-19.003, 4.03, 18.427], [-23.776, 5.734, 18.422], [-21.446, 7.523, 18.429], [-26.177, 4.067, 18.438], [-14.242, 4.891, 18.379], [-26.182, 6.636, 18.382], [-16.65, 3.224, 18.438], [-21.431, 4.946, 18.406], [-19.022, 6.592, 18.414], [-23.773, 3.189, 18.461], [-15.47, 4.057, 20.37], [-13.094, 5.764, 20.37], [-17.846, 7.471, 20.37], [-22.598, 4.057, 20.37], [-20.222, 5.764, 20.37], [-24.974, 7.471, 20.37], [-15.47, 6.617, 20.37], [-13.094, 3.204, 20.37], [-17.846, 4.911, 20.37], [-22.598, 6.617, 20.37], [-20.222, 3.204, 20.37], [-24.974, 4.911, 20.37], [-16.658, 5.764, 22.452], [-14.282, 7.471, 22.452], [-19.034, 4.057, 22.452], [-23.786, 5.764, 22.452], [-21.41, 7.471, 22.452], [-26.162, 4.057, 22.452], [-14.282, 4.911, 22.452], [-26.162, 6.617, 22.452], [-16.658, 3.204, 22.452], [-21.41, 4.911, 22.452], [-19.034, 6.617, 22.452], [-23.786, 3.204, 22.452]]}, "structure_relaxed_by_DFT": {"cell_angstrom": [[0.0, 5.12, 0.0], [-14.256, 0.0, 0.0], [0.0, 0.0, 27.952]], "elements": ["O", "O", "O", "O", "O", "O", "Al", "Al", "Al", "Al", "Al", "Al", "O", "O", "O", "O", "O", "O", "Al", "Al", "Al", "Al", "Al", "Al", "O", "O", "O", "O", "O", "O", "O", "O", "O", "O", "O", "O", "Al", "Al", "Al", "Al", "Al", "Al", "O", "O", "O", "O", "O", "O", "Al", "Al", "Al", "Al", "Al", "Al", "O", "O", "O", "O", "O", "O", "O", "O", "O", "O", "O", "O", "Al", "Al", "Al", "Al", "Al", "Al", "O", "O", "O", "O", "O", "O", "Al", "Al", "Al", "Al", "Al", "Al", "O", "O", "O", "O", "O", "O", "Cr", "Cr", "Cr", "Cr", "Cr", "Cr", "Cr", "Cr", "Cr", "Cr", "Cr", "Cr", "Cr", "Cr", "Cr", "Cr", "Cr", "Cr", "Cr", "Cr", "Cr", "Cr", "Cr", "Cr", "Cr", "Cr", "Cr", "Cr", "Cr", "Cr", "Cr", "Cr", "Cr", "Cr", "Cr", "Cr", "Cr", "Cr", "Cr", "Cr", "Cr", "Cr", "Cr", "Cr", "Cr", "Cr", "Cr", "Cr"], "positions_angstrom": [[-7.894, 4.013, 5.5], [-3.142, 4.013, 5.5], [-12.646, 4.013, 5.5], [-8.739, 1.453, 5.5], [-3.987, 1.453, 5.5], [-13.491, 1.453, 5.5], [-7.263, 0.559, 5.905], [-2.511, 0.559, 5.905], [-12.015, 0.559, 5.905], [-9.37, 3.12, 5.905], [-4.618, 3.12, 5.905], [-14.122, 3.12, 5.905], [-5.682, 4.595, 6.42], [-0.93, 4.595, 6.42], [-10.434, 4.595, 6.42], [-6.199, 2.035, 6.42], [-1.447, 2.035, 6.42], [-10.951, 2.035, 6.42], [-7.113, 3.477, 7.186], [-2.361, 3.477, 7.186], [-11.865, 3.477, 7.186], [-9.52, 0.916, 7.186], [-4.768, 0.916, 7.186], [-0.016, 0.916, 7.186], [-7.862, 0.176, 7.635], [-3.11, 0.176, 7.635], [-12.614, 0.176, 7.635], [-8.772, 2.736, 7.635], [-4.019, 2.736, 7.635], [-13.524, 2.736, 7.635], [-5.49, 1.002, 8.912], [-0.738, 1.002, 8.912], [-10.242, 1.002, 8.912], [-6.391, 3.562, 8.912], [-1.639, 3.562, 8.912], [-11.143, 3.562, 8.912], [-9.502, 2.791, 9.304], [-4.75, 2.791, 9.304], [-14.254, 2.791, 9.304], [-7.13, 0.23, 9.304], [-2.378, 0.23, 9.304], [-11.882, 0.23, 9.304], [-8.048, 1.672, 9.998], [-3.296, 1.672, 9.998], [-12.8, 1.672, 9.998], [-8.584, 4.233, 9.998], [-3.832, 4.233, 9.998], [-13.336, 4.233, 9.998], [-9.503, 0.548, 10.686], [-4.758, 0.555, 10.69], [-14.258, 0.557, 10.693], [-7.121, 3.108, 10.682], [-2.376, 3.116, 10.688], [-11.88, 3.117, 10.694], [-5.477, 2.346, 11.056], [-0.724, 2.348, 11.059], [-10.242, 2.343, 11.06], [-6.398, 4.9, 11.057], [-1.639, 4.913, 11.064], [-11.16, 4.905, 11.059], [-7.845, 3.166, 12.362], [-3.086, 3.208, 12.374], [-12.617, 3.208, 12.419], [-8.787, 0.612, 12.372], [-4.033, 0.639, 12.377], [-13.528, 0.651, 12.417], [-7.149, 4.955, 12.761], [-2.414, 4.998, 12.757], [-11.892, 4.997, 12.761], [-9.47, 2.41, 12.748], [-4.721, 2.434, 12.76], [0.005, 2.427, 12.759], [-5.687, 3.843, 13.487], [-0.921, 3.856, 13.483], [-10.447, 3.86, 13.463], [-6.203, 1.272, 13.475], [-1.43, 1.316, 13.477], [-10.949, 1.294, 13.474], [-7.122, 2.735, 14.162], [-2.366, 2.801, 14.184], [-11.827, 2.78, 14.153], [-9.498, 0.201, 14.17], [-4.766, 0.224, 14.175], [-14.314, 0.206, 14.169], [-7.938, 4.428, 14.465], [-3.144, 4.531, 14.5], [-12.702, 4.528, 14.603], [-8.715, 1.895, 14.479], [-3.968, 1.988, 14.464], [-13.415, 1.945, 14.62], [-15.506, 4.072, 16.589], [-13.043, 5.768, 16.381], [-17.92, 7.372, 16.461], [-22.568, 4.175, 16.466], [-20.243, 5.842, 16.659], [-24.96, 7.423, 16.658], [-15.506, 6.628, 16.598], [-13.125, 3.184, 16.374], [-17.875, 4.888, 16.519], [-22.61, 6.697, 16.452], [-20.225, 3.256, 16.675], [-24.941, 4.892, 16.666], [-16.673, 5.779, 18.644], [-14.274, 7.452, 18.603], [-19.022, 4.059, 18.667], [-23.775, 5.765, 18.666], [-21.431, 7.515, 18.661], [-26.195, 4.069, 18.636], [-14.275, 4.902, 18.604], [-26.19, 6.63, 18.63], [-16.671, 3.204, 18.646], [-21.436, 4.964, 18.658], [-19.032, 6.61, 18.666], [-23.775, 3.2, 18.663], [-15.477, 4.065, 20.738], [-13.101, 5.772, 20.738], [-17.853, 7.479, 20.738], [-22.605, 4.065, 20.738], [-20.229, 5.772, 20.738], [-24.981, 7.479, 20.738], [-15.477, 6.626, 20.738], [-13.101, 3.212, 20.738], [-17.853, 4.919, 20.738], [-22.605, 6.626, 20.738], [-20.229, 3.212, 20.738], [-24.981, 4.919, 20.738], [-16.665, 5.772, 22.82], [-14.289, 7.479, 22.82], [-19.041, 4.065, 22.82], [-23.793, 5.772, 22.82], [-21.417, 7.479, 22.82], [-26.169, 4.065, 22.82], [-14.289, 4.919, 22.82], [-26.169, 6.626, 22.82], [-16.665, 3.212, 22.82], [-21.417, 4.919, 22.82], [-19.041, 6.626, 22.82], [-23.793, 3.212, 22.82]]}, "run_times": ["search of a film's placings with PET-MAD (138 atoms): 87 s on 16 vCPUs (AMD EPYC).", "r²SCAN+rVV10 relaxation of a slab in our DFT code (138 atoms): 317 s on 60 vCPUs (AMD EPYC).", "r²SCAN+rVV10 relaxation of a slab in our DFT code, 5 runs (48 to 90 atoms): 121 to 380 s each on 16 vCPUs (AMD EPYC, Intel Xeon).", "r²SCAN+rVV10 levels of a slab in our DFT code (138 atoms): 104 s on 60 vCPUs (AMD EPYC)."]}